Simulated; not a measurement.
{"formula": "Zr5Pd4Zn", "space_group": "P4/mmm", "property": "relaxed structure and formation energy", "method": {"name": "r²SCAN", "program": "dft", "known_error": "On alloys and other crystals with few anions or none in our tests, it missed measured formation enthalpies by 0.05 eV per atom and volumes by 1.5% on average. Its competing phases and elements may have used any of our builds. Put on one zero, their energies agreed within 0.13 meV per atom in nine of ten, but about one magnetic run in fifty ended in another state."}, "notes": ["A learned potential took the relaxation's first steps, and DFT finished it. No distortion of lower symmetry was looked for, except any that an order of spins or orbitals brings, so the crystal may be unstable against one.", "The hull is built from a list of measured and predicted phases of these elements, in the same method. Most of those were relaxed by a learned potential and then loosely by DFT, which in a few left the potential's cell as it was.", "In our tests the cohesive energies of 22 transition metals missed by 0.4 eV per atom on average, and a compound carries its elements' errors in proportion.", "The states at the Fermi level are averaged over about 0.1 eV.", "A label such as Zr1 counts that element's sites, in the structure's order.", "The formation energy is relative to ω-Zr (lower in r²SCAN than its usual form), fcc Pd (ferromagnetic in r²SCAN, unlike the real metal; the moments lower that metal by about 10 meV per Pd atom) and hcp Zn.", "Our list of phases has no other structure of this formula, so none was compared."], "values": {"formation_energy_eV_per_atom": -0.526, "energy_above_hull_meV_per_atom": 82, "cohesive_energy_eV_per_atom": 5.16, "band_gap_eV": 0.0, "states_at_fermi_level_per_eV_per_atom": 0.84, "unenhanced_sommerfeld_coefficient_mJ_per_K2_per_mol_of_atoms": 1.99, "density_g_per_cm3": 8.5, "volume_Å3_per_atom": 18.51, "magnetic_order": "none", "dimensions_of_bonding": 3, "is_polar": false, "nearest_neighbours_Å": {"Zr–Pd": 2.86, "Zr–Zn": 2.89}, "neighbours": {"Zr1": "8 Pd at 2.90 Å and 6 Zr (2 at 3.11 and 4 at 3.43 Å)", "Zr2": "8 Pd (4 at 2.86 and 4 at 2.93 Å) and 6 Zr (1 at 3.11, 1 at 3.17 and 4 at 3.43 Å)", "Zr3": "4 Pd at 2.87 Å, 4 Zn at 2.89 Å and 6 Zr (1 at 3.14, 1 at 3.17 and 4 at 3.43 Å)", "Pd1": "8 Zr (4 at 2.86 and 4 at 2.90 Å) and 2 Pd at 3.16 and 3.19 Å", "Pd2": "8 Zr (4 at 2.87 and 4 at 2.93 Å), 1 Zn at 3.10 Å and 1 Pd at 3.16 Å", "Zn": "8 Zr at 2.89 Å and 2 Pd at 3.10 Å"}, "shortest_distances_of_other_pairs_Å": {"Zn–Zn": 3.43}, "lowest_mixture_of_other_formulas": [{"formula": "ZrPd", "space_group": "Cmcm", "share_of_atoms": 0.8, "formation_energy_eV_per_atom": -0.68, "structure_is_from": "the Materials Project"}, {"formula": "ZrZn", "space_group": "Pm-3m", "share_of_atoms": 0.2, "formation_energy_eV_per_atom": -0.322, "structure_is_from": "the Materials Project"}], "energy_above_that_mixture_meV_per_atom": 82}, "structure": {"cell": {"a": 3.433, "c": 15.708}, "sites": [["Zr", "1a", 0, 0, 0], ["Zr", "2g", 0, 0, 0.1981], ["Zr", "2g", 0, 0, 0.4], ["Pd", "2h", 0.5, 0.5, 0.1015], ["Pd", "2h", 0.5, 0.5, 0.3027], ["Zn", "1d", 0.5, 0.5, 0.5]], "relaxed_in": "r²SCAN", "before_relaxation": {"source": "a calculated one from the Alexandria database", "space_group": "P4/mmm", "cell": {"a": 3.48, "c": 15.532}, "sites": [["Zr", "1a", 0, 0, 0], ["Zr", "2g", 0, 0, 0.198], ["Zr", "2g", 0, 0, 0.3995], ["Pd", "2h", 0.5, 0.5, 0.1011], ["Pd", "2h", 0.5, 0.5, 0.3009], ["Zn", "1d", 0.5, 0.5, 0.5]]}}, "notes_on_the_results": {"notes": ["No lower state came from starting with parallel or opposed spins."]}, "run_times": {"relaxation_and_ground_state": ["The learned potential PET-MAD, first guess at the structure, which DFT may not use (10 atoms): 10 s on 4 vCPUs (Intel Xeon).", "r²SCAN single point, 20 runs (10 atoms): from 9 s (196 k-points, light settings) to 33 s (196 k-points, spin-polarised, light settings) on 4 vCPUs (AMD EPYC), summing to 6.2 min.", "r²SCAN single point, 2 runs (20 atoms, 100 k-points, spin-polarised, light settings): 12 to 14 s each on 16 vCPUs (AMD EPYC).", "r²SCAN relaxation, 2 runs (10 atoms): 12 s (256 k-points, 7 steps) and 31 s (484 k-points, 8 steps) on 16 vCPUs (AMD EPYC).", "r²SCAN single point with band energies (10 atoms, 256 k-points, bands at 141 k-points): 10 s on 16 vCPUs (AMD EPYC).", "Together these used 47 vCPU-minutes."]}}